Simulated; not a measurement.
{"series": "Knocking Mo, kicked with one shared ligand, off a monolayer of MoS₂, along the normal, after a modification (8 in the cell, or 5.7 per nm²)", "what_changes": "the modifier, and with it the site", "about": "These values are gathered from the members' own records, and the series may have further members that aren't given here. A pair of members is compared in the methods that have both. The methods disagree on it if two put it in opposite orders, each by more than any stated margin, and it's otherwise too close to tell if one is within that margin. Signs are counted likewise. A percentage is null where the mean size is within the margin. Agreement between methods doesn't show that they're right.", "quantities": [{"quantity": "the least kick that takes it off, in eV", "methods_and_checks": ["Molecular dynamics in r²SCAN in VASP, on few k-points, with each threshold found to within 3%. Where surfaces are compared, each has one site, chosen for its few bonds to the host, and beside a foreign atom if any is. It needn't be the easiest site. A group's atoms all get the same velocity, and the threshold for a recoil of just one of them could be quite different. A sample was searched again in other functionals. Three thresholds in r²SCAN were checked against electron-beam damage. A threshold's largest part is the energy to free an atom, which was checked by 24 elements' cohesive energies, without zero-point or spin–orbit terms. In r²SCAN those are a mean of 0.36 eV (6%) off, and the differences between elements 0.51 eV (25%), of which 94% have the right sign. The three thresholds meet the marks that were set beforehand, and those differences miss theirs, of 20%. Neither check has a surface of this sort, so it's unchecked."], "members": [{"member": "S replaced by 2 O: MoO from atom 17, with 7 bonds to Mo, O and S", "note": "It probably has to squeeze past another atom.", "r²SCAN": 21.1}, {"member": "added H: MoH from atom 24, with 7 bonds to H and S", "note": "MoH₂(SH)₂ leaves. It probably has to squeeze past another atom. Its own record lists doubts.", "r²SCAN": 10.9}]}, {"quantity": "the frozen removal energy, in eV", "methods_and_checks": ["In VASP, on few k-points. The energy to take the kicked atoms far away with every atom frozen, theirs and the slab's, as single points on the r²SCAN structure. The slab and the free atoms are each neutral, and each the lowest that a few starting spins led to. The other methods start from r²SCAN's electronic states, and only rVV10 has long-range dispersion. Nothing relaxes, so it's more than a desorption energy. It can't be measured."], "members": [{"member": "S replaced by 2 O: MoO from atom 17, with 7 bonds to Mo, O and S", "r²SCAN": 14.46, "r²SCAN+rVV10": 14.92, "PBEsol": 15.69, "RPBE": 12.87, "HSE06": 14.41}, {"member": "added H: MoH from atom 24, with 7 bonds to H and S", "note": "Its own record lists doubts.", "r²SCAN": 7.07, "r²SCAN+rVV10": 7.44, "PBEsol": 8.77, "RPBE": 6.52, "HSE06": 6.76}], "agreement": {"margin": 0.1, "all methods": {"on_each_member's_sign": {"agree": 2, "disagree": 0}, "on_each_pair's_order": {"agree": 1, "disagree": 0}}, "r²SCAN+rVV10 against r²SCAN": {"on_each_member's_sign": {"agree": 2, "disagree": 0}, "on_each_pair's_order": {"agree": 1, "disagree": 0}, "mean_difference": 0.415, "mean_absolute_difference_as_percent_of_the_mean_size": 3.9, "mean_absolute_difference_in_changes_between_members_as_percent_of_their_mean_size": 1.2}, "PBEsol against r²SCAN": {"on_each_member's_sign": {"agree": 2, "disagree": 0}, "on_each_pair's_order": {"agree": 1, "disagree": 0}, "mean_difference": 1.46, "mean_absolute_difference_as_percent_of_the_mean_size": 13.6, "mean_absolute_difference_in_changes_between_members_as_percent_of_their_mean_size": 6.4}, "RPBE against r²SCAN": {"on_each_member's_sign": {"agree": 2, "disagree": 0}, "on_each_pair's_order": {"agree": 1, "disagree": 0}, "mean_difference": -1.07, "mean_absolute_difference_as_percent_of_the_mean_size": 9.9, "mean_absolute_difference_in_changes_between_members_as_percent_of_their_mean_size": 14.1}, "HSE06 against r²SCAN": {"on_each_member's_sign": {"agree": 2, "disagree": 0}, "on_each_pair's_order": {"agree": 1, "disagree": 0}, "mean_difference": -0.18, "mean_absolute_difference_as_percent_of_the_mean_size": 1.7, "mean_absolute_difference_in_changes_between_members_as_percent_of_their_mean_size": 3.5}}}]}